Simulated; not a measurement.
{"formula": "NbSe2Br2", "space_group": "C2/m", "property": "lattice thermal conductivity", "of": {"temperature_K": 300}, "method": {"name": "the phonons' Boltzmann equation with three-phonon, four-phonon and isotope scattering, and wave-like tunnelling between branches, on forces from r²SCAN+rVV10", "program": "The DFT code, phono3py 4.13 and FourPhonon 1.3, with our own scripts for the force constants", "known_error": "In our test of r²SCAN+rVV10 near 300 K on 14 crystals of layers or chains, and none of molecules, it was typically a factor of 1.4 from the measured value, and mostly too high."}, "notes": ["The conductivity is a mean over directions, for the perfect lattice as it is at 0 K, whether or not that survives to this temperature.", "The force constants were fitted to the forces in 142 randomly displaced supercells, with Born charges found by perturbation theory with r²SCAN.", "Across weak bonds the value is the least sure: in three layered crystals, other random supercells moved it by 11 to 24%, and the ratio of the best direction to the worst by up to 37%.", "The strongest bonds set the cubic forces' share, which says little of a loosely held atom.", "The carriers' medians are weighted by the heat that each mode carries, and that of the free path needn't be the product of the other two. These medians follow whichever modes still carry the heat, so more scattering can raise them.", "The carriers' speed along a direction is only its part that way, and the figures that name no direction are of the mean.", "Branches are counted from the lowest at each wavevector.", "The phonons' mesh has 990 wavevectors, and a listed mode's share of the heat is that of all its equivalent wavevectors together. The modes nearest Γ also stand for the longer waves that the mesh misses, so their shares, and those of the lowest frequencies, depend on the mesh.", "Tunnelling between branches is in the conductivity, and is left out of the shares of the heat and of the medians.", "An element's sites are numbered in the order in which the structure lists them.", "Wavevectors q are in the reciprocal axes of the conventional cell."], "caution": "The crystal's structure or ground state is in some doubt; see the notes after the results.", "structure": {"cell": {"a": 6.666, "b": 11.697, "c": 7.106, "beta": 111.7}, "sites": [["Nb", "4g", 0, 0.1256, 0], ["Se", "4i", 0.1447, 0, 0.3309], ["Se", "4i", 0.3488, 0, 0.1341], ["Br", "8j", 0.2216, 0.2083, 0.7681]], "relaxed_in": "r²SCAN+rVV10", "starting_structure": "a measured one from the Crystallography Open Database"}, "values": {"conductivity_W_per_m_K": 3.6, "conductivity_by_axis_W_per_m_K": {"a": 3.9, "b": 6.1, "c": 1.2}, "principal_conductivities_W_per_m_K": [0.79, 3.9, 6.1], "isotopically_pure_conductivity_W_per_m_K": 3.6, "conductivity_in_100_nm_grains_W_per_m_K": 2.3, "conductivity_by_axis_within_one_100_nm_grain_W_per_m_K": {"a": 2.6, "b": 3.8, "c": 0.75}, "frequency_below_which_heat_is_carried_in_100_nm_grains_cm-1": {"50%": 44, "90%": 84}, "percent_of_heat_by_the_lowest_three_branches_in_100_nm_grains": 78, "lattice_thermal_diffusivity_mm2_per_s": 2.4, "isochoric_heat_capacity_MJ_per_m3_K": 1.52, "heat_carriers": {"median_free_path_nm": 48, "median_speed_km_per_s": 2.2, "median_lifetime_ps": 19, "percent_of_heat_capacity_that_carries_half_the_heat": 1.2}, "heat_carriers_along_the_best_direction": {"median_speed_km_per_s": 2.1, "median_lifetime_ps": 18, "percent_of_heat_capacity_that_carries_half_the_heat": 0.73}, "heat_carriers_along_the_worst_direction": {"median_speed_km_per_s": 1.2, "median_lifetime_ps": 43, "percent_of_heat_capacity_that_carries_half_the_heat": 0.14}, "frequency_below_which_heat_is_carried_cm-1": {"50%": 35, "90%": 73}, "percent_of_heat_by_frequency_cm-1": {"0 to 20": 18, "20 to 30": 18, "30 to 40": 19, "40 to 50": 17, "50 to 60": 12, "60 to 70": 4, "70 to 80": 4, "80 to 90": 3, "over 90": 4}, "percent_of_heat_by_branch": {"1": 20, "2": 28, "3": 37, "4": 4, "5": 4, "6": 2, "7 to 30": 6}, "modes_that_carry_the_most_heat": [{"branch": 3, "at": "q = (0, 1/5, 1/9)", "equivalent_wavevectors": 4, "frequency_cm-1": 25, "speed_km_per_s": 3.9, "lifetime_ps": 59, "percent_of_heat": 2.8}, {"branch": 3, "at": "q = (0, 1/5, 0)", "equivalent_wavevectors": 2, "frequency_cm-1": 24, "speed_km_per_s": 4.2, "lifetime_ps": 80, "percent_of_heat": 2.7}, {"branch": 3, "at": "q = (1/11, 0, 0)", "equivalent_wavevectors": 2, "frequency_cm-1": 17, "speed_km_per_s": 3.6, "lifetime_ps": 84, "percent_of_heat": 1.6}, {"branch": 2, "at": "q = (1/11, 1/5, 0)", "equivalent_wavevectors": 4, "frequency_cm-1": 16, "speed_km_per_s": 2.3, "lifetime_ps": 98, "percent_of_heat": 1.5}, {"branch": 3, "at": "q = (1/11, 1/5, 0)", "equivalent_wavevectors": 4, "frequency_cm-1": 31, "speed_km_per_s": 4.1, "lifetime_ps": 29, "percent_of_heat": 1.5}, {"branch": 3, "at": "q = (1/11, 1/5, −1/9)", "equivalent_wavevectors": 4, "frequency_cm-1": 32, "speed_km_per_s": 4.1, "lifetime_ps": 29, "percent_of_heat": 1.4}, {"branch": 3, "at": "q = (1/11, 0, −1/9)", "equivalent_wavevectors": 2, "frequency_cm-1": 18, "speed_km_per_s": 3.4, "lifetime_ps": 57, "percent_of_heat": 1.1}, {"branch": 2, "at": "q = (1/11, 1/5, −1/9)", "equivalent_wavevectors": 4, "frequency_cm-1": 16, "speed_km_per_s": 2.2, "lifetime_ps": 72, "percent_of_heat": 1.1}], "heat_capacity_weighted_anharmonic_linewidth_percent_of_frequency": 1.5, "cubic_forces_at_classical_thermal_displacements_percent_of_harmonic": 16, "four_phonon_percent_of_heat_carrying_phonons_scattering": 7, "tunnelling_percent_of_conductivity": 2}, "ground_state": {"method": "r²SCAN+rVV10", "program": "dft", "energy_above_hull_meV_per_atom": 0, "magnetic_order": "none"}, "notes_on_the_results": {"notes": ["The direction of the lowest principal value lies along the normal to a and b.", "The conductivity would be 8% higher without four-phonon scattering, and 3% lower in the relaxation-time approximation.", "Our own correction for the longest sound waves, which phono3py's mesh samples poorly, gives 9% of the conductivity.", "The grains' walls are taken to scatter every phonon. The conductivity in grains includes 0.07 W/(m K) of tunnelling, which was calculated again with the walls' scattering added to the modes' widths. The values by axis within one grain include tunnelling.", "By the fitted force constants, the lowest optical mode at Γ is 60 cm⁻¹, with 61% of its kinetic energy on Se (31% on Se2 and 30% on Se1) and 39% on Br; and the lowest mode of the waves that double the cell, at q = (0, 0, 1/2), is 18 cm⁻¹, moving the atoms mostly along a, with 40% of its kinetic energy on Br, 37% on Se (19% on Se2 and 18% on Se1) and 23% on Nb. Under 40 cm⁻¹ the fit can be off by tens of cm⁻¹, and can hide a weak instability. A mode can be low because its atoms are heavy, so these shares needn't show which atom is held most loosely.", "A separate calculation of its harmonic spectrum, by frozen waves, found no imaginary mode at its own wavevectors.", "The remaining notes are on the crystal's structure and ground state.", "At its size, the gap in r²SCAN+rVV10 is typically 20 to 40% too narrow, by our tests, and can be under half the real one."]}, "run_times": {"this_property": ["Drawing of randomly displaced supercells: 2 s on 4 vCPUs (AMD EPYC).", "r²SCAN+rVV10 single point, 146 runs: from 9 s (30 atoms, 9 k-points) to 32 s (50 atoms, 12 k-points) on 16 vCPUs, summing to 35 min.", "r²SCAN DFPT permittivity and Born charges with their ground state (10 atoms, 100 k-points, further k-points of its own for the field's response): 40 s on 16 vCPUs (AMD EPYC).", "phono3py and FourPhonon, phonon Boltzmann transport with three-phonon scattering and randomly sampled four-phonon processes, after a fit of force constants to given forces (10 atoms, 990 three-phonon q-points): 5.0 min on 16 vCPUs (Intel Xeon).", "Together these used 11 vCPU-hours."]}}